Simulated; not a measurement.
{"formula": "SrInAs", "space_group": "Pnma", "property": "optical response and colour of a metal", "method": {"name": "r²SCAN+rVV10", "program": "dft", "known_error": "In our tests on 21 metals, its reflectance near 633 nm missed the measured one by 4 percentage points in the median, but by 19 to 28 in copper, TiN and AuAl₂, and in an earlier test by 38 in VN."}, "notes": ["The spectrum is that of independent particles, without local fields or spin–orbit coupling. The free electrons' damping isn't calculated, but taken as 0.1 eV. The transitions between bands are smeared by 0.1 eV, and their lifetimes, which would smooth peaks and dips, are left out.", "A reflectance is a flat surface's at normal incidence, and the colour is that of its mirror reflection in daylight. They and ε are means over polarisations. The film is free-standing and has that mean ε, and the sunlight is AM1.5G. The sphere is far smaller than the wavelength, and a value for a range is a mean over photon energy."], "caution": "Some of these results are doubtful; see the notes after them.", "values": {"unscreened_plasma_energy_of_free_electrons_eV": null, "polarisation_of_plasmon_and_onset": "none, as they are those of the mean ε", "lowest_plasmon_eV": null, "interband_onset_eV": null, "reflectance_percent": {"450 nm": 44, "550 nm": 43, "633 nm": 40, "650 nm": 39}, "permittivity_at_633_nm": {"ε1": 18, "ε2": 10}, "interband_ε2": {"0.5 eV": 10, "0.75 eV": 6.5, "1 eV": 5.4, "1.25 eV": 4.0, "1.5 eV": 4.1, "2 eV": 12, "3 eV": 15, "5 eV": 6.8}, "colour_CIELAB": {"L*": 71, "a*": -2, "b*": -2, "C*": 2}, "sunlight_absorbed_by_an_opaque_piece_percent": 61, "daylight_through_a_10_nm_film_percent": 27, "width_of_hyperbolic_range_eV": 0.0, "absorption_of_a_small_sphere_in_water_um2_per_um3": {"400 to 700 nm": 9.3, "700 to 1350 nm": 4.0}, "mean_interband_ε2_from_800_to_2500_nm": 5.8}, "structure": {"cell": {"a": 7.636, "b": 4.829, "c": 9.417}, "sites": [["Sr", "4c", 0.134, 0.25, 0.1635], ["In", "4c", 0.4894, 0.25, 0.9233], ["As", "4c", 0.1481, 0.25, 0.8291]], "relaxed_in": "r²SCAN+rVV10", "starting_structure": "a calculated one from the Alexandria database"}, "ground_state": {"method": "r²SCAN+rVV10", "program": "dft", "energy_above_hull_meV_per_atom": 13, "magnetic_order": "none"}, "notes_on_the_results": {"notes": ["In this method it is a semimetal, whose few free carriers depend on how the Fermi level is smeared. Their plasma energy comes out about 1.5 eV (1.1 along a, 1.8 along b and 1.3 along c), which is too rough to count as a value, and the plasmon gets none either.", "Up to 8 eV, the mean ε₂ of the transitions between bands has a local peak of 16 at 2.3 eV. It is already over 1 at 0.3 eV, the lowest energy that is looked at, so no onset is given.", "At 633 nm, by axis, ε is 25 + 19i along a, 6.5 + 4.8i along b and 21 + 7.6i along c. Depending on the polarisation, it reflects 50% along a, 25% along b and 43% along c, a contrast of 25 points.", "The absorption of a small sphere of it in water has no strong, clear peak between 0.5 and 5 eV, but rises to 75 μm² per μm³ by 5 eV. The sphere's plasmon needs ε₁ near −3.5 and a small ε₂.", "From 3.33 eV to 4.79 eV, ε₁ is negative for one polarisation and positive for another, and that is the widest of several such stretches. But to count as hyperbolic it has to be larger in size than ε₂ in both, and no such range is 0.05 eV wide. Within that stretch it comes nearest at 4.28 eV, where ε is −1.6 + 9.0i along a, 2.7 + 8.5i along b and −5.3 + 13i along c."]}, "run_times": {"this_property": ["r²SCAN+rVV10 single point with independent-particle optics (12 atoms, 200 k-points, 114 empty bands): 17 min on 16 vCPUs (AMD EPYC)."]}}